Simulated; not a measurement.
{"formula": "CaCdP2O7", "space_group": "P-1", "property": "Bader charges", "method": {"name": "r²SCAN, with Bader's analysis of the density", "program": "our DFT code", "known_error": "In our tests on over 100 crystals, our DFT code's and VASP's mean charges of an element differed by 0.01 e in the median, and by about 0.3 e at most, in perchlorates, where our DFT code's match a calculation with all the electrons."}, "notes": ["Sites are numbered by element in the order of the structure's list, and are given only where an element's atoms differ by 0.05 e or more.", "A Bader charge is not an oxidation state: in a salt it's usually smaller, and in an alloy it also counts how the atoms share the space.", "Our own script averages the atoms' charges, and gives any maximum of the density on a bond between two like atoms of a non-metal or metalloid to those atoms.", "The remaining notes are on the crystal's structure and ground state.", "The gap in r²SCAN is typically 20 to 30% too narrow, by our tests."], "structure": {"cell": {"a": 6.646, "b": 6.657, "c": 6.672, "alpha": 65.73, "beta": 84.23, "gamma": 87.61}, "sites": [["Ca", "2i", 0.1224, 0.3096, 0.2401], ["Cd", "2i", 0.3522, 0.7399, 0.3887], ["P", "2i", 0.1465, 0.2293, 0.7404], ["P", "2i", 0.3674, 0.8083, 0.8666], ["O", "2i", 0.0146, 0.8377, 0.3686], ["O", "2i", 0.0665, 0.3468, 0.8823], ["O", "2i", 0.2437, 0.7565, 0.7156], ["O", "2i", 0.2544, 0.0141, 0.9034], ["O", "2i", 0.3096, 0.3579, 0.5546], ["O", "2i", 0.3646, 0.6316, 0.1004], ["O", "2i", 0.421, 0.1082, 0.24]], "relaxed_in": "r²SCAN", "starting_structure": "a calculated one from the Materials Project"}, "values": {"mean_charges_e": {"Ca": 1.69, "Cd": 1.44, "P": 3.87, "O": -1.55}, "charges_of_unlike_sites_e": {"O1": -1.55, "O2": -1.57, "O3": -1.54, "O4": -1.62, "O5": -1.52, "O6": -1.53, "O7": -1.54}, "mean_basin_volumes_Å3": {"Ca": 12.2, "Cd": 14.2, "P": 2.8, "O": 14.6}}, "ground_state": {"method": "r²SCAN", "program": "our DFT code", "energy_above_hull_meV_per_atom": 0, "magnetic_order": "none"}, "run_times": {"this_property": ["Our DFT code, r²SCAN single point with Bader charges (22 atoms, 150 k-points): 12 s on 16 vCPUs (AMD EPYC)."]}}